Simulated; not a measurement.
{"formula": "PrPdSb", "space_group": "P6_3/mmc", "property": "electric field gradients and quadrupole couplings", "method": {"name": "r²SCAN", "program": "our DFT code", "known_error": "In our tests on 74 crystals, 83 quadrupole couplings of various elements lay typically 10% from the measured ones, and within 25% four times in five, though small ones can be far off."}, "notes": ["The gradients are for atoms at rest. Vzz is the tensor's principal value of largest size. A coupling is the size of eQVzz/h, for the isotope's tabulated quadrupole moment Q (Stone, IAEA, INDC(NDS)-0833, 2021).", "Spin–orbit coupling is left out, which can move the gradients at and beside Sb. In our tests it moved some heavy elements' by next to nothing, and Bi's in Bi₂Se₃ by over half.", "The gradient at Pd is what is left of large parts that cancel. In our repeats of gradients over 0.3 × 10²¹ V/m² that passed our other checks, our DFT code's and VASP's sizes differed by over a quarter at 3 of 36 sites of Pd and 12 of 55 of Pt.", "In our tests on five metals of lanthanides with 4f in the core, each relaxed in both codes, our DFT code's and VASP's gradients at atoms other than the lanthanide and Pt differed by up to a quarter, and small ones and their asymmetries by more.", "Any hyperfine field from the 4f moments of Pr is left out.", "The remaining notes are on the crystal's structure and ground state.", "A real form can lie above another if it is made at high pressure or temperature. DFT can also misrank two forms, as r²SCAN puts rutile above anatase, and hcp Co above bcc.", "Pr is calculated as trivalent, with its 4f electrons held in the core, so their moment and levels are left out. Its PAW file is pslibrary's, regenerated with an added f projector that was set by agreement with VASP.", "The ground state's values with spin–orbit coupling are our DFT code's without it, plus the changes that VASP finds in r²SCAN, since our DFT code can't add it with our PAW files that hold 4f electrons in the core."], "caution": "Some of these results are doubtful; see the notes after them.", "structure": {"cell": {"a": 4.597, "c": 8.149}, "sites": [["Pr", "2a", 0, 0, 0], ["Pd", "2c", "1/3", "2/3", 0.25], ["Sb", "2d", "1/3", "2/3", 0.75]], "relaxed_in": "r²SCAN", "starting_structure": "a calculated one from the Materials Project"}, "values": {"sites": {"Pr": {"Vzz_1e21_V_per_m2": null}, "Pd": {"Vzz_1e21_V_per_m2": 11.6, "asymmetry": 0.0, "isotope": "105Pd", "quadrupole_coupling_size_MHz": 185, "highest_NQR_line_MHz": 55.6}, "Sb": {"Vzz_1e21_V_per_m2": -7.88, "asymmetry": 0.0, "Vzz_axis": "along c", "isotope": "121Sb", "quadrupole_coupling_size_MHz": 103, "highest_NQR_line_MHz": 31.0}}}, "ground_state": {"method": "r²SCAN", "program": "our DFT code", "energy_above_hull_meV_per_atom": 16, "magnetic_order_without_4f_moments": "none"}, "notes_on_the_results": {"notes": ["In 10²¹ V/m², Vzz comes out as −0.97 (asymmetry 0.00) at Pr. That isn't given as a value, since the 4f electrons are frozen as a round shell, which leaves out their own gradient.", "By Löwdin's projections, Sb's p orbital along the axis of Vzz holds 1.37 electrons, and the two across it 1.25 each on average. These counts move charge from anions to cations, so they compare only between sites with like neighbours, and to about 0.03 electron. In our tests an imbalance of under 0.2 electron followed the gradient poorly.", "At Pd, a coarser mesh of k-points may change the gradient by up to a quarter, or by 0.04 × 10²¹ V/m² where it is small.", "The remaining notes are on the crystal's structure and ground state.", "The crystal lies 16 meV per atom above another structure of this formula, one built by analogy with a form of PrPdBi, in space group F-43m."]}, "run_times": {"this_property": ["Our DFT code, r²SCAN single point with electric field gradients (6 atoms, 3,240 k-points): 13 s on 16 vCPUs (AMD EPYC).", "Our DFT code, r²SCAN single point with electric field gradients (6 atoms, 1,568 k-points): 19 s on 4 vCPUs (AMD EPYC).", "Our DFT code, r²SCAN single point (6 atoms, 726 k-points): 19 s on 4 vCPUs (AMD EPYC).", "Together these used 6.0 vCPU-minutes."]}}